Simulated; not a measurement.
{"formula": "NaPdPtO4", "space_group": "Imma", "property": "band gap", "method": {"name": "HSE06, without phonons or spin–orbit coupling", "program": "dft", "known_error": "In our one test on a magnet of a 4d or 5d metal HSE06's gap was about 2 eV wider than the measured one, and in 44 magnetic insulators of 3d metals it missed by 0.7 eV on average."}, "notes": ["Whether the gap is direct is judged in the zone of the magnetic cell, which is twice as large as the crystal's primitive cell and folds its bands.", "Spin–orbit coupling, which is left out, may change this gap.", "The remaining notes are on the crystal's structure and ground state.", "r²SCAN can choose the wrong magnetic order, or give one to a crystal that really has none."], "structure": {"cell": {"a": 6.096, "b": 6.227, "c": 9.413}, "sites": [["Na", "4e", 0, 0.25, 0.6407], ["Pd", "4c", 0.25, 0.25, 0.25], ["Pt", "4a", 0, 0, 0], ["O", "8h", 0, 0.0361, 0.213], ["O", "8i", 0.2118, 0.25, 0.0046]], "relaxed_in": "r²SCAN", "starting_structure": "a calculated one from the Alexandria database"}, "values": {"band_gap_eV": 2.03, "gap_type": "indirect", "least_direct_gap_eV": 2.27, "band_gap_with_spin_orbit_eV": null, "sizes_of_the_largest_moments_within_atomic_spheres_μB": {"Pd": 0.56, "O": 0.16}}, "ground_state": {"method": "r²SCAN", "program": "dft", "energy_above_hull_meV_per_atom": 22, "band_gap_eV": 0.79, "band_gap_with_spin_orbit_eV": 0.78, "magnetic_order": "antiferromagnetic"}, "notes_on_the_results": {"notes": ["HSE06 with spin–orbit coupling isn't set up here for magnets. The change that the coupling makes in r²SCAN would leave a gap of 2.02 eV, but what it does to this partly filled shell there needn't hold in HSE06."]}, "run_times": {"this_property": ["HSE06 single point with band energies (28 atoms, 24 k-points, bands at 6 k-points, spin-polarised): 2.9 min on 16 vCPUs (Intel Xeon)."]}}